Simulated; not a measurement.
{"material": "amorphous SiO₂/largely crystalline HfO₂ with an oxide layer of 75% C and 25% Al", "family": "dipole layers between amorphous silica and largely crystalline hafnia", "design": {"dopant": "C", "codopant": "Al", "share": 25}, "added_cations_1e14_per_cm2": {"Al": 1.81, "C": 5.44}, "method": "Learned potentials made this structure. NEP89 quenched the two films, and PET-MAD relaxed them, and then, with every mass set to 25 u, melted the middle of the stack at 5000 K, held it at 3200 K for 4.5 ps, cooled it to 1400 K in 9 ps and then to 100 K, and relaxed it. r²SCAN at 500 eV (PAW, Γ point, dipole correction) then relaxed it for up to 12 steps, towards 0.12 eV/Å. Atoms tagged 0 stayed where the potentials put them, and those tagged 2 moved as one body. The undoped stacks' and crystalline oxides' values were calculated beforehand in the DFT code, with the same PAW files. A threshold shift is the vacuum step of a blank, which is the same stack with a layer of HfO₂, less this stack's. In trials with C alone, no chain of bonds joined the silica to the hafnia in 12 of 16 cells. The shift of such a cell is that of two separate faces with the oxide between them, and not of a bonded gate stack. About half of the carbon was free CO₂.", "check_against_measurements": "This method missed its check: for six elements, differences between mean shifts were 0.32 V off, where 0.25 was allowed and predicting no change gives 0.44. That supports a large change's direction, and not its size. The other quantities are unchecked. Measured with Al alone, in other stacks: +40 mV for each 10¹⁴/cm² (Suarez-Segovia et al., IEEE Electron Device Letters), and +0.12 V for 0.56 nm of its oxide (Zheng et al., IEEE Transactions on Electron Devices, 2022). No measured shift was compared for C.", "limits": "There is no silicon channel, gate metal or fixed charge, and the layer was put at the interface by hand. The potentials have no explicit long-range electrostatics. PET-MAD's energies favour large dipoles more than r²SCAN's do, so it probably exaggerates differences between layers. The slab's free faces can set its gap. The melt's height is fixed by an assumed volume for each oxide, which the added thickness mostly repeats.", "note": "This is one small glass. Its step scatters from glass to glass by 0.6 to 1.2 V, depending on the layer, so only the mean of many is a prediction. A state's shares are as the DFT code divides it among the atoms, and another division would give other shares.", "zero_of_the_shifts": "The blank only adds HfO₂ to HfO₂, which should shift nothing, yet its vacuum step lies 0.26 ± 0.05 V from that of the stack with no layer, for an unknown cause. So the zero of these shifts is unsure by about that much, and those from the blank were mostly more negative than the measured ones.", "threshold_shift_of_all_cells_V": {"mean": -0.354, "standard_error": 0.119, "cells": 121, "mean_from_the_stack_with_no_layer": -0.088}, "r2SCAN": {"vacuum_step_hafnia_less_silica_eV": -3.405, "slab_gap_eV": 0.884, "highest_filled_state_shares": {"O": 0.96, "Si": 0.01, "Hf": 0.0, "C": 0.03, "Al": 0.0}, "lowest_empty_state_shares": {"O": 0.4, "Si": 0.0, "Hf": 0.6, "C": 0.0, "Al": 0.0}, "threshold_shift_V": 1.5, "largest_force_left_eV_per_angstrom": 0.436, "dopants": {"Al": {"effective_coordination_number": 4.21, "oxygen_bond_angstrom": 1.794, "share_of_its_oxygens_on_Si": 0.11, "share_of_its_oxygens_on_Hf": 0.56}, "C": {"effective_coordination_number": 2.38, "oxygen_bond_angstrom": 1.226, "share_of_its_oxygens_on_Si": 0.07, "share_of_its_oxygens_on_Hf": 0.33}}, "Si_O_Si_bridges": 46, "oxygens_on_one_Si": 4, "O_O_bonds": 0}, "structure_from_the_learned_potentials": {"cell_angstrom": [10.5, 10.5, 30.0], "elements": "O O O O O Si O Si O O O O Si O Si O Si O Si O O O O Si O Si Si Si O Si O O O Si O Si Si O Si Si O O Si O O Si O Si O O O O O O O Si Si O O O O Si O O O O O O Si O O Si O Hf O O O O Hf Hf O O Hf O O Hf O O Hf O Hf O O O O O Hf O Hf O O O O O O O Hf O O O Hf Hf Hf O O Hf O Hf Hf O O O Hf Hf Hf O O O O O O Hf Hf Hf O O Hf O O O O O O Hf O C O O O O C C C O O C O O Al O O O O O C Al O", "tags": "00010111010101100110000000010110111000000010110111001100010111111011110112222121121122112121222212112222122121122112121222111122211211121111121211111111111111111111111", "positions_angstrom": [[1.98, 3.914, 7.953], [7.871, 2.614, 8.071], [5.545, 5.747, 6.575], [5.112, 8.019, 10.451], [4.013, 0.08, 5.995], [0.685, 0.99, 11.991], [3.543, 3.903, 10.481], [2.504, 5.07, 10.945], [9.98, 6.447, 5.193], [8.387, 1.478, 14.323], [4.756, 4.007, 8.343], [1.071, 2.444, 12.586], [0.583, 4.335, 8.683], [6.805, 9.918, 9.887], [2.506, 9.457, 13.601], [0.914, 9.46, 8.933], [7.845, 2.907, 6.456], [2.98, 6.618, 10.838], [2.072, 10.415, 9.517], [8.814, 4.104, 5.935], [8.344, 1.584, 5.621], [6.611, 7.559, 8.252], [1.002, 4.284, 5.54], [5.262, 9.753, 6.611], [1.362, 9.98, 6.419], [8.335, 0.04, 6.143], [10.143, 5.045, 6.034], [8.229, 1.625, 12.735], [5.351, 8.254, 5.988], [3.775, 1.628, 14.245], [1.371, 10.254, 12.779], [2.798, 0.661, 8.247], [6.698, 2.416, 16.504], [6.762, 0.923, 10.507], [9.598, 0.913, 12.162], [9.176, 7.733, 5.832], [5.084, 4.227, 6.773], [10.095, 8.07, 7.129], [2.203, 3.553, 6.365], [0.196, 9.522, 7.484], [6.27, 3.27, 6.205], [4.989, 9.603, 8.198], [2.422, 3.155, 13.075], [9.394, 0.018, 7.398], [8.552, 4.263, 10.145], [5.009, 3.489, 9.89], [2.123, 1.965, 6.06], [3.614, 8.092, 11.088], [8.22, 1.578, 10.17], [7.724, 5.814, 12.283], [6.756, 10.362, 6.482], [8.835, 9.25, 5.214], [3.468, 0.064, 14.334], [6.907, 0.832, 12.137], [10.26, 2.956, 8.856], [2.582, 0.539, 6.648], [6.294, 7.138, 6.705], [2.998, 9.386, 10.326], [7.734, 7.048, 6.024], [2.332, 4.677, 12.55], [6.093, 4.296, 10.758], [7.576, 4.486, 11.466], [7.974, 3.192, 12.419], [3.406, 8.475, 12.667], [1.332, 0.964, 10.498], [10.331, 5.324, 7.636], [5.518, 1.895, 9.987], [1.109, 4.954, 10.097], [8.743, 2.867, 9.375], [3.776, 2.224, 12.714], [3.7, 4.014, 5.957], [5.907, 8.728, 9.227], [7.045, 7.249, 19.342], [1.797, 7.347, 23.279], [5.294, 0.664, 24.807], [0.046, 0.978, 22.98], [5.293, 3.471, 24.744], [3.553, 2.144, 19.16], [8.797, 2.097, 23.274], [5.306, 0.908, 19.366], [1.764, 10.099, 20.636], [1.794, 0.665, 24.802], [3.59, 3.543, 20.606], [8.88, 0.728, 17.069], [5.298, 8.724, 24.753], [5.297, 7.348, 23.283], [5.274, 5.722, 13.487], [1.769, 2.723, 21.121], [3.547, 10.013, 24.378], [0.223, 6.891, 12.469], [0.048, 10.015, 24.376], [0.292, 5.253, 19.788], [3.546, 0.979, 22.986], [8.797, 5.912, 24.804], [5.292, 5.911, 24.806], [7.05, 8.756, 22.801], [2.01, 0.784, 19.026], [0.046, 6.231, 22.984], [8.607, 1.137, 19.173], [5.378, 7.579, 21.192], [1.795, 5.911, 24.8], [3.546, 6.232, 22.984], [1.793, 3.472, 24.739], [7.046, 6.232, 22.991], [5.414, 4.853, 20.356], [3.54, 3.501, 22.789], [0.044, 4.76, 24.369], [7.02, 10.256, 19.032], [0.046, 8.752, 22.798], [10.455, 7.8, 19.119], [10.416, 3.414, 20.541], [3.542, 4.761, 24.37], [5.295, 2.097, 23.277], [8.727, 2.295, 21.078], [7.373, 9.865, 16.058], [7.048, 10.014, 24.382], [5.263, 2.295, 21.128], [1.795, 2.096, 23.271], [7.099, 8.919, 20.627], [1.799, 8.722, 24.748], [8.795, 3.473, 24.743], [0.041, 3.502, 22.786], [1.876, 6.498, 19.21], [0.904, 8.596, 16.539], [0.092, 8.94, 20.762], [6.908, 2.3, 19.185], [7.044, 3.506, 22.791], [7.046, 0.982, 22.993], [8.798, 8.724, 24.756], [5.518, 5.752, 17.759], [1.829, 7.569, 21.076], [7.044, 4.762, 24.375], [6.961, 3.588, 20.727], [3.663, 8.87, 20.656], [8.851, 7.635, 21.18], [8.801, 0.665, 24.804], [8.974, 6.382, 19.484], [3.825, 7.331, 19.312], [8.47, 4.868, 20.659], [0.174, 1.614, 19.408], [2.873, 4.827, 19.365], [3.555, 8.755, 22.797], [8.977, 10.106, 20.506], [8.797, 7.351, 23.284], [1.732, 7.032, 17.337], [9.047, 4.071, 17.506], [9.395, 9.053, 16.586], [9.221, 3.289, 18.523], [5.378, 10.065, 20.942], [4.152, 4.739, 16.191], [0.032, 6.623, 13.574], [6.244, 5.684, 14.129], [5.616, 1.774, 16.283], [5.181, 1.889, 15.05], [1.434, 10.2, 17.513], [4.83, 5.244, 16.96], [3.743, 10.097, 19.049], [8.867, 5.319, 17.683], [8.297, 2.035, 15.887], [10.375, 6.387, 14.707], [5.008, 1.137, 17.161], [7.038, 5.616, 14.982], [2.627, 2.741, 14.693], [1.76, 8.678, 14.805], [8.476, 9.942, 16.51], [5.388, 6.519, 19.705], [9.073, 3.573, 16.334]]}, "structure_after_r2SCAN": {"cell_angstrom": [10.5, 10.5, 30.0], "elements": "O O O O O Si O Si O O O O Si O Si O Si O Si O O O O Si O Si Si Si O Si O O O Si O Si Si O Si Si O O Si O O Si O Si O O O O O O O Si Si O O O O Si O O O O O O Si O O Si O Hf O O O O Hf Hf O O Hf O O Hf O O Hf O Hf O O O O O Hf O Hf O O O O O O O Hf O O O Hf Hf Hf O O Hf O Hf Hf O O O Hf Hf Hf O O O O O O Hf Hf Hf O O Hf O O O O O O Hf O C O O O O C C C O O C O O Al O O O O O C Al O", "tags": "00010111010101100110000000010110111000000010110111001100010111111011110112222121121122112121222212112222122121122112121222111122211211121111121211111111111111111111111", "positions_angstrom": [[1.98, 3.914, 7.953], [7.871, 2.614, 8.071], [5.545, 5.747, 6.575], [5.152, 7.991, 10.433], [4.013, 0.08, 5.995], [0.73, 0.944, 11.975], [3.524, 3.891, 10.477], [2.499, 5.062, 10.948], [9.98, 6.447, 5.193], [8.497, 1.259, 14.203], [4.756, 4.007, 8.343], [1.049, 2.392, 12.632], [0.583, 4.335, 8.683], [6.831, 9.906, 9.845], [2.606, 9.468, 13.58], [0.914, 9.46, 8.933], [7.845, 2.907, 6.456], [2.976, 6.609, 10.865], [2.104, 10.381, 9.503], [8.814, 4.104, 5.935], [8.344, 1.584, 5.621], [6.611, 7.559, 8.252], [1.002, 4.284, 5.54], [5.262, 9.753, 6.611], [1.362, 9.98, 6.419], [8.335, 0.04, 6.143], [10.143, 5.045, 6.034], [8.269, 1.501, 12.629], [5.351, 8.254, 5.988], [3.827, 1.653, 14.195], [1.409, 10.235, 12.818], [2.798, 0.661, 8.247], [6.885, 2.354, 16.328], [6.726, 0.901, 10.461], [9.638, 0.818, 12.013], [9.176, 7.733, 5.832], [5.084, 4.227, 6.773], [10.095, 8.07, 7.129], [2.203, 3.553, 6.365], [0.196, 9.522, 7.484], [6.27, 3.27, 6.205], [4.989, 9.603, 8.198], [2.401, 3.139, 13.07], [9.394, 0.018, 7.398], [8.544, 4.263, 10.226], [4.97, 3.437, 9.871], [2.123, 1.965, 6.06], [3.666, 8.064, 11.074], [8.166, 1.628, 10.184], [7.564, 5.66, 12.432], [6.756, 10.362, 6.482], [8.835, 9.25, 5.214], [3.545, 0.086, 14.33], [6.895, 0.765, 12.088], [10.26, 2.956, 8.856], [2.582, 0.539, 6.648], [6.294, 7.138, 6.705], [3.024, 9.329, 10.285], [7.734, 7.048, 6.024], [2.288, 4.655, 12.545], [6.079, 4.161, 10.783], [7.522, 4.35, 11.52], [8.004, 3.095, 12.46], [3.499, 8.517, 12.636], [1.438, 0.947, 10.521], [10.331, 5.324, 7.636], [5.451, 1.831, 9.953], [1.1, 4.958, 10.103], [8.735, 2.894, 9.374], [3.755, 2.227, 12.667], [3.7, 4.014, 5.957], [5.917, 8.722, 9.206], [7.331, 7.117, 19.149], [2.074, 7.23, 23.076], [5.572, 0.547, 24.604], [0.324, 0.86, 22.777], [5.571, 3.354, 24.542], [3.822, 1.984, 18.99], [9.075, 1.98, 23.071], [5.578, 0.761, 19.16], [2.04, 9.956, 20.422], [2.072, 0.547, 24.599], [3.865, 3.385, 20.388], [9.05, 0.646, 16.902], [5.576, 8.607, 24.55], [5.575, 7.231, 23.08], [5.387, 5.943, 13.141], [2.044, 2.6, 20.954], [3.825, 9.896, 24.175], [-0.161, 6.923, 12.692], [0.326, 9.898, 24.173], [0.554, 5.128, 19.624], [3.824, 0.862, 22.784], [9.074, 5.795, 24.601], [5.569, 5.794, 24.603], [7.328, 8.639, 22.598], [2.275, 0.601, 18.784], [0.324, 6.114, 22.782], [8.894, 1.008, 18.971], [5.649, 7.418, 20.969], [2.072, 5.794, 24.597], [3.824, 6.114, 22.781], [2.07, 3.354, 24.536], [7.323, 6.115, 22.788], [5.689, 4.71, 20.08], [3.817, 3.384, 22.586], [0.321, 4.643, 24.166], [7.297, 10.114, 18.858], [0.324, 8.634, 22.595], [10.728, 7.652, 18.9], [10.7, 3.275, 20.337], [3.82, 4.644, 24.168], [5.573, 1.98, 23.074], [9.007, 2.173, 20.887], [7.506, 9.753, 15.954], [7.325, 9.897, 24.18], [5.554, 2.159, 20.943], [2.073, 1.979, 23.068], [7.374, 8.775, 20.417], [2.077, 8.605, 24.545], [9.073, 3.356, 24.54], [0.319, 3.385, 22.583], [2.144, 6.337, 18.985], [0.985, 8.333, 16.421], [0.374, 8.801, 20.543], [7.184, 2.154, 18.995], [7.322, 3.388, 22.588], [7.324, 0.865, 22.79], [9.076, 8.606, 24.553], [5.839, 5.772, 17.459], [2.095, 7.427, 20.881], [7.322, 4.645, 24.172], [7.226, 3.457, 20.512], [3.93, 8.721, 20.438], [9.142, 7.5, 20.985], [9.079, 0.548, 24.601], [9.246, 6.239, 19.285], [4.078, 7.183, 19.102], [8.731, 4.737, 20.462], [0.47, 1.481, 19.218], [3.104, 4.662, 19.192], [3.833, 8.638, 22.594], [9.268, 9.968, 20.306], [9.075, 7.233, 23.081], [1.932, 6.78, 17.117], [9.319, 3.933, 17.318], [9.498, 8.934, 16.605], [9.495, 3.152, 18.343], [5.643, 9.914, 20.742], [4.504, 4.885, 15.778], [-0.223, 6.839, 13.833], [6.517, 5.773, 13.561], [5.781, 1.749, 16.118], [5.265, 1.958, 14.938], [1.587, 9.917, 17.433], [5.219, 5.353, 16.54], [4.023, 9.943, 18.84], [9.168, 5.184, 17.501], [8.472, 1.937, 15.711], [10.254, 6.78, 15.011], [5.214, 1.049, 16.986], [7.027, 5.716, 14.684], [2.664, 2.728, 14.687], [1.892, 8.623, 14.765], [8.601, 9.82, 16.417], [5.662, 6.378, 19.412], [9.312, 3.437, 16.151]]}, "run_times": ["melt and quench of 2 cells with the learned potential PET-MAD, 64 runs (167 atoms): 2,160 to 5,905 s each on 4 vCPUs (AMD EPYC, Intel Xeon).", "r²SCAN relaxation, 125 runs (167 atoms): 148 to 845 s each on 16 vCPUs (AMD EPYC, Intel Xeon).", "HSE06 single point, 4 runs (167 atoms): 375 to 515 s each on 16 vCPUs (AMD EPYC)."]}